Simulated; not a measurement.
{"formula": "BiInS3", "space_group": "Pnma", "property": "point defect", "of": {"defect": "interstitial H"}, "method": {"name": "r²SCAN+rVV10 supercell at one k-point, searched from several starting structures in PBEsol, corrected for its size, and set against HSE06's band edges", "program": "VASP 6.6.1, with our DFT code for the band edges and the permittivity, and pydefect 0.10.1 for the correction", "known_error": "Hydrogen's levels were 0.07 eV from measured ones on average in eight semiconductors; formation energies were 0.5 eV off for Schottky and Frenkel pairs, nearly all in halides, and a like calculation of neutral oxygen vacancies was 0.8 eV off."}, "notes": ["Charges from +1 to −1 were calculated, in a supercell of 60 atoms whose images lie 10.1 Å apart. There, at one mean-value k-point, away from Γ, VASP relaxed eleven defect structures with PBEsol, and then, with r²SCAN+rVV10, the best at each charge that the defect held. A relaxation stops, often at its first step in the second functional, once it is predicted to gain under 4 meV more in the first or 8 meV in the second, and that gain is counted. One that runs out of steps may have up to 50 meV left. The size correction (after Kumagai and Oba) uses a static permittivity of 18 to 35 by axis.", "Only its likeliest places were calculated, so a lower one may have been missed. Only the nearest neighbours are listed, so longer bonds may be left out.", "The remaining notes are on the crystal's structure and ground state.", "Without spin–orbit coupling, the gap in r²SCAN+rVV10 of a compound of Pb, Bi or Po can be far wider than the real one, as it is in PbTe and Bi₂Te₃.", "With spin–orbit coupling a gap in r²SCAN+rVV10 is usually too narrow, so it needn't be nearer the real one than the gap without."], "caution": "The crystal's structure or ground state is in some doubt; see the notes after the results.", "values": {"host_band_gap_eV": 2.17, "stable_charges": [1, -1], "further_charges_may_be_stable": true, "transition_levels": [{"charges": "+1/-1", "above_valence_band_eV": 2.04, "below_conduction_band_eV": 0.13}], "formation_energy_with_fermi_level_at_valence_band_top_eV": {"+1": -0.46, "0": 1.59, "-1": 3.62}, "formation_energy_with_fermi_level_in_mid_gap_eV": 0.63, "growth_for_these_energies": {"favours_the_defect": "most", "chemical_potentials_from_elements_at_0_K_eV": {"H": -0.71}, "in_equilibrium_with": ["H₂ gas at 1000 K and 1 bar"]}, "capture_of_a_carrier": {"charge_before": -1, "captures": "hole", "zero_phonon_line_eV": 2.02, "relaxation_energy_eV": 1.61, "mean_phonon_energy_meV": null, "huang_rhys_factor": null, "classical_barrier_to_nonradiative_capture_eV": null, "emission_peak_if_radiative_eV": null, "emission_width_at_300_K_eV": null}}, "structure": {"cell": {"a": 9.333, "b": 3.903, "c": 13.11}, "sites": [["Bi", "4c", 0.0166, 0.25, 0.155], ["In", "4c", 0.1571, 0.25, 0.5428], ["S", "4c", 0.1605, 0.25, 0.9776], ["S", "4c", 0.3053, 0.25, 0.7095], ["S", "4c", 0.4965, 0.25, 0.1153]], "relaxed_in": "r²SCAN+rVV10", "starting_structure": "a calculated one from the Alexandria database"}, "ground_state": {"method": "r²SCAN+rVV10", "program": "our DFT code", "energy_above_hull_meV_per_atom": 0, "magnetic_order": "none"}, "notes_on_the_results": {"notes": ["Aligned by the mean electrostatic potential, HSE06's valence-band top lies 0.31 eV below r²SCAN+rVV10's, and its conduction-band bottom 0.15 eV above r²SCAN+rVV10's, whose gap is 1.72 eV with the supercell's settings. These values leave out spin–orbit coupling, which narrows the ground state's gap by 0.32 eV. Unless it is said below, a deep level stays put while those edges move, so its depth changes by that edge's shift.", "The level (+1/−1) takes more than one electron at once, but there the charge 0 lies 0.02 eV higher, so near that a negative U isn't shown.", "At a charge of +1, it has 1 S at 1.38 Å. At a charge of −1, it has 2 Bi at 1.97 to 2.12 Å.", "At a charge of −1 the defect can capture a hole from the valence-band top, which frees 2.02 eV. The atoms then rearrange, by 13.5 amu^½ Å in mass-weighted distance, and give 1.61 eV to phonons, so the emission peaks at 0.41 eV. Of that relaxation, 0.11 eV is the correction for the cell's size, mostly for the ions' polarisation beyond it. The motion and its forces are only those within the cell. An atom moves by 1.5 Å or more, so that distance is too long if a like site lies nearer. By the forces that set off that motion, the phonons' mean energy is 22 meV, and so the Huang–Rhys factor is 74. That makes the band 0.44 eV wide at half its height in the cold, and 0.70 eV at 300 K. The two states' parabolas cross 0.03 eV up, which is the classical barrier to capture without light. Any error in HSE06's gap passes into these energies. This capture is at the level (0/−1), 2.02 eV above the valence-band top and 0.15 eV below the conduction-band bottom. That isn't among the levels above, since the state at a charge of 0 misses being stable by 0.02 eV where it comes nearest. In that state, with one unpaired electron and 55% of the atoms' spin on one Bi, it has 1 S at 1.38 Å. One pair of parabolas doesn't describe so long a move, so the phonons' energy, the Huang–Rhys factor and the barrier can't be trusted. By these energies so much of what the capture frees goes to phonons that it would hardly give light, so its peak and width are only for information. In our tests in GaN, this method's emission peaks were 0.15 to 0.9 eV too low.", "H₂ is taken as no richer than at 1000 K and 1 bar, and all else is at 0 K. Steam and hydrogen's other gaseous compounds are counted only as solids at 0 K, so in a crystal that hydrogen reduces easily the true formation energy is higher. With the Fermi level less than 0.46 eV above the valence-band top its energy is below zero, so it would form until it had pushed the Fermi level back.", "The remaining notes are on the crystal's structure and ground state.", "Learned potentials relaxed some other structures of this formula and put them higher, and DFT didn't calculate them, so one may still be lower."]}, "run_times": {"this_property": ["Our DFT code, r²SCAN single point, 2 runs (20 atoms): 10 s (20 k-points) and 20 s (84 k-points) on 4 vCPUs (AMD EPYC).", "Our DFT code, r²SCAN single point with band energies, 2 runs (20 atoms, 20 k-points): 10 s (bands at 32 k-points) and 13 s (bands at 67 k-points) on 16 vCPUs (AMD EPYC).", "Our DFT code, r²SCAN single point with band energies, 3 runs (20 atoms): from 15 s (20 k-points, bands at 10 k-points) to 16 s (20 k-points, bands at 17 k-points) on 4 vCPUs (AMD EPYC), summing to 46 s.", "Our DFT code, HSE06 single point with band energies (20 atoms, 24 k-points, bands at 3 k-points): 90 s on 32 vCPUs (AMD EPYC).", "Our DFT code, r²SCAN DFPT Γ-point phonons, permittivity and Born charges with their ground state (20 atoms, 36 k-points, further k-points of its own for the field's response): 70 s on 16 vCPUs (AMD EPYC).", "pydefect, finite-size charge corrections, 12 runs: 1 to 3 s each on 4 vCPUs (AMD EPYC), summing to 25 s.", "Its runs, timed or not, include those on the perfect crystal, and any on an element, but not those behind its hull of competing phases."]}}